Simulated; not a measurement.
{"formula": "LaYGe3", "space_group": "Cmcm", "property": "plasma frequency and Fermi velocity", "method": {"name": "r²SCAN", "program": "The DFT code and BoltzTraP2 26.3.1", "known_error": "In our tests on 28 metals, its plasma frequencies missed the measured ones by 13% in the median and were mostly too high, most of all in the magnets Fe and FeSn, at 1.7 and 2.6 times the measured."}, "notes": ["BoltzTraP2 interpolated the bands from 2688 irreducible k-points. The sums over the Fermi surface are at 300 K, without spin–orbit coupling. The plasma frequency is Drude's, unscreened. All electrons are taken to have one mean free path λ, which isn't calculated. Correlations that make electrons heavier are left out."], "values": {"plasma_frequency_eV": 3.02, "rms_fermi_velocity_1e5_m_per_s": 3.61, "resistivity_times_mean_free_path_1e-16_ohm_m2": 22.9, "lowest_plasma_frequency_eV": 2.52, "highest_plasma_frequency_eV": 3.63, "resistivity_times_mean_free_path_along_best_axis_1e-16_ohm_m2": 16.7, "resistivity_times_mean_free_path_along_worst_axis_1e-16_ohm_m2": 29.3}, "structure": {"cell": {"a": 4.356, "b": 26.893, "c": 4.029}, "sites": [["La", "4c", 0, 0.0729, 0.25], ["Y", "4c", 0, 0.7967, 0.25], ["Ge", "4c", 0, 0.3746, 0.25], ["Ge", "4c", 0, 0.4723, 0.25], ["Ge", "4c", 0, 0.6873, 0.25]], "relaxed_in": "r²SCAN", "starting_structure": "a calculated one from the Alexandria database"}, "ground_state": {"method": "r²SCAN", "program": "dft", "energy_above_hull_meV_per_atom": 43, "magnetic_order": "none"}, "notes_on_the_results": {"notes": ["The plasma frequency is 3.63 eV along c, 2.80 along b and 2.52 along a, with a root mean square of 3.02. On their own k-mesh, these sums have 0.63 states per eV and atom at the Fermi level.", "The resistivity times λ is 16.7 × 10⁻¹⁶ Ω m² along c, 26.8 along b and 29.3 along a, with a harmonic mean of 22.9."]}, "run_times": {"this_property": ["r²SCAN single point with band energies, 10 runs (10 atoms, 196 k-points): from 11 s (bands at 75 k-points) to 61 s (bands at 1,344 k-points) on 16 vCPUs (AMD EPYC), summing to 5.3 min.", "BoltzTraP2, band interpolation and Boltzmann transport, 5 runs (10 atoms, 5 bands): from 4 s (428 irreducible k-points) to 85 s (2,688 irreducible k-points) on 4 vCPUs (AMD EPYC), summing to 1.9 min.", "Together these used 93 vCPU-minutes."]}}